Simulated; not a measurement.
{"formula": "C10H8MnO6", "space_group": "C2/c", "property": "Bader charges", "method": {"name": "r²SCAN+rVV10, with Bader's analysis of the density", "program": "our DFT code", "known_error": "In our tests on over 100 crystals, our DFT code's and VASP's mean charges of an element differed by 0.01 e in the median, and by about 0.3 e at most, in perchlorates, where our DFT code's match a calculation with all the electrons."}, "notes": ["Sites are numbered by element in the order of the structure's list, and are given only where an element's atoms differ by 0.05 e or more.", "A Bader charge is not an oxidation state: in a salt it's usually smaller, and in an alloy it also counts how the atoms share the space.", "Our own script averages the atoms' charges, and gives any maximum of the density on a bond between two like atoms of a non-metal or metalloid to those atoms.", "The remaining notes are on the crystal's structure and ground state.", "Without a U, the gap in r²SCAN+rVV10 of a compound with moments on an open d shell can be several times too narrow.", "r²SCAN+rVV10 can choose the wrong magnetic order, or give one to a crystal that really has none."], "structure": {"cell": {"a": 16.601, "b": 8.506, "c": 7.215, "beta": 98.23}, "sites": [["Mn", "4e", 0, 0.0892, 0.25], ["H", "8f", 0.0469, 0.3945, 0.0245], ["H", "8f", 0.1336, 0.5066, 0.1258], ["H", "8f", 0.1465, 0.3256, 0.006], ["H", "8f", 0.2453, 0.1019, 0.7907], ["C", "8f", 0.1011, 0.1282, 0.6085], ["C", "8f", 0.1092, 0.3889, 0.0947], ["C", "8f", 0.1759, 0.1952, 0.5478], ["C", "8f", 0.1767, 0.2787, 0.3794], ["C", "8f", 0.2492, 0.168, 0.6644], ["O", "8f", 0.0313, 0.1619, 0.5206], ["O", "8f", 0.1051, 0.3041, 0.2648], ["O", "8f", 0.1093, 0.0363, 0.747]], "relaxed_in": "r²SCAN+rVV10", "starting_structure": "a measured one from the Crystallography Open Database"}, "values": {"mean_charges_e": {"Mn": 1.59, "H": 0.07, "C": 0.53, "O": -1.24}, "charges_of_unlike_sites_e": {"H1": 0.09, "H2": 0.04, "H3": 0.04, "H4": 0.1, "C1": 1.7, "C2": 0.43, "C3": 0.01, "C4": 0.52, "C5": -0.02, "O1": -1.29, "O2": -1.16, "O3": -1.27}, "mean_basin_volumes_Å3": {"Mn": 10.2, "H": 6.7, "C": 8.9, "O": 14.6}}, "ground_state": {"method": "r²SCAN+rVV10", "program": "our DFT code", "energy_above_hull_meV_per_atom": 239, "magnetic_order": "antiferromagnetic"}, "notes_on_the_results": {"notes": ["The basins leave out 5% of the cell, where the density is under 0.001 electrons per bohr³."]}, "run_times": {"this_property": ["Our DFT code, r²SCAN+rVV10 single point with Bader charges (50 atoms, 80 k-points, spin-polarised): 2.5 min on 16 vCPUs (AMD EPYC)."]}}